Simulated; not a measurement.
{"formula": "AmWO4", "space_group": "C2/c", "property": "band gap", "method": {"name": "HSE06, without phonons or spin–orbit coupling", "program": "our DFT code", "known_error": "We have no test on such magnets, and in our tests on four magnetic dioxides of actinides HSE06 missed the measured gap by 0.3 eV on average."}, "notes": ["The least direct gap is taken within one spin.", "With americium this gap may depend on the code: in our one test, of its diiodide, VASP's was 0.4 eV narrower than our DFT code's.", "HSE06's band edges were sought on its k-mesh, at points where the ground state's bands lie at or near their edges, and where its own levels pointed to a narrower gap. So a place that symmetry doesn't fix is usually taken from those bands, and is only rough.", "HSE06 with spin–orbit coupling isn't set up here for magnets.", "Spin–orbit coupling, which is left out, splits a partly filled f shell, and may change this gap markedly.", "An atomic sphere holds only a third to three quarters of a 4d or 5d ion's spin.", "Coordinates of k are in the reciprocal axes of the conventional cell.", "The remaining notes are on the crystal's structure and ground state.", "Nearly all the compounds of Am from which the hull is built are copies of like elements' compounds, so a missing competing phase is likelier than usual.", "A partly filled 5f shell has several states in r²SCAN, and a calculation can end in one that is up to 0.1 eV per atom above the lowest, with another gap and another ranking of the magnetic orders. In our tests against measurement, r²SCAN bound trivalent americium too weakly, by about 0.8 eV for each Am atom, and tetravalent by 0.4. So it can make americium divalent where it really isn't.", "The ground state's moments on americium are the spins alone, without the orbital moments that spin–orbit coupling brings. In trivalent americium, the usual kind, the orbital moment cancels the spin, so americium may really have no moment.", "r²SCAN puts the filled 5f levels of americium too high and the empty ones too low, which can close a gap, and then makes its magnetic order unreliable.", "The ground state's two gaps alone don't show whether spin–orbit coupling has inverted the bands.", "The magnetic orders were compared without spin–orbit coupling, which is strong on W, and can change which is lowest.", "r²SCAN+U can choose the wrong magnetic order, or give one to a crystal that really has none."], "caution": "Some of these results are doubtful; see the notes after them.", "structure": {"cell": {"a": 7.054, "b": 11.232, "c": 5.118, "beta": 129.54}, "sites": [["Am", "4e", 0, 0.1323, 0.25], ["W", "4e", 0, 0.5976, 0.25], ["O", "8f", 0.1437, 0.2924, 0.6512], ["O", "8f", 0.2261, 0.4677, 0.2004]], "relaxed_in": "r²SCAN+U (U = 3 eV on W)", "starting_structure": "a guess, made by putting other elements into another crystal's structure, with its cell estimated from like compounds, by learned potentials and a fit to DFT's volumes"}, "values": {"band_gap_eV": 0.86, "gap_type": "indirect", "valence_top_at": "near k = (0.42, 0.08, 0.19)", "conduction_bottom_at": "zone-boundary point k = (0, 1, 0)", "least_direct_gap_eV": 0.92, "least_direct_gap_at": "near k = (0.47, 0, 0.14)", "band_gap_with_spin_orbit_eV": null, "sizes_of_the_largest_moments_within_atomic_spheres_μB": {"Am": 5.5, "W": 0.39}}, "ground_state": {"method": "r²SCAN+U", "program": "our DFT code", "energy_above_hull_meV_per_atom": 20, "band_gap_eV": 0.0, "band_gap_with_spin_orbit_eV": 0.11, "magnetic_order": "ferromagnetic"}, "notes_on_the_results": {"notes": ["Both edges belong to the majority spin.", "HSE06 can hold up moments and open a false gap in a compound of a 4d or 5d metal that is really a metal, as many ruthenates and molybdates are.", "The structure was relaxed as a metal's, since r²SCAN+U leaves it no gap.", "The remaining notes are on the crystal's structure and ground state.", "A U works against bonds between atoms of Mo or W, and favours moments in their place. In this crystal, atoms of Mo or W have moments, and their polyhedra share edges or faces. Not all such neighbours really bond. But if these do, their moments, their couplings and the gap may be false, and a form with shorter bonds may be more stable. An oxide may also seem much more stable than it is: of 36 with such moments, the U lowered the energy above the hull in 28, and by over 100 meV per atom in 11.", "The crystal comes out as a metal with its U, which suits insulators: a U favours moments, and an order of charges or orbitals that would open a gap can be missed."]}, "run_times": {"this_property": ["Our DFT code, HSE06 single point with band energies, 5 runs (12 atoms, 112 k-points, spin-polarised): from 10 min (bands at 9 k-points) to 22 min (bands at 17 k-points) on 16 vCPUs (Intel Xeon), summing to 77 min.", "Our DFT code, PBEsol+U single point, 2 runs (12 atoms, 16 k-points, spin-polarised): 16 to 18 s each on 4 vCPUs (Intel Xeon).", "Our DFT code, PBEsol+U search for the lowest filling of the orbitals (12 atoms, 16 k-points, spin-polarised, light settings): 41 s on 4 vCPUs (Intel Xeon).", "Together these used 20 vCPU-hours."]}}